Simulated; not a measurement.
{"formula": "Ca2MgGeN", "space_group": "P4/mmm", "property": "orbital make-up of the electronic states", "method": {"name": "r²SCAN, with Löwdin's projections of the states", "program": "our DFT code", "known_error": "In our tests on 61 crystals, our DFT code and VASP agreed within 0.05 eV on a centre and 1 point on a share nine times in ten, but another choice of orbitals often changes a share by 10 to 60% of itself, and typically moves a centre by 0.1 eV, or by 0.3 for an early metal's d and 0.7 for a metal's p."}, "notes": ["Our DFT code projects the states on free atoms' orbitals, made orthogonal by Löwdin's method, and our own script averages over energy, so counts and shares are approximate.", "A shell's centre is the mean energy of the middle 80% of its filled states, over all its element's atoms, and its marks are the means around their 10% and 90% points. Its count includes its share of the bonds, so a formally empty shell has one too.", "What a shell has below the lowest energy that is counted, as in the 2s bands of N, O and F, is left out, so its count can be short.", "Energies are from the Fermi level, and states are counted down to −12 eV, or −17 for Ge 4s. A shell may have gaps between its marks, so its centre is a mean and needn't be a level. Weight in a distant band can pull a mark far out, and the centre too.", "Densities of states are of both spins, and are converged to about 5%, except beside narrow peaks and in dips. Those at the Fermi level are averaged over about 0.1 eV, so beside a steep edge they take in its tail.", "The rest of the states lies in shells that aren't named, such as most elements' outer s, or in no orbital, as between the atoms. Most metals' empty p shells aren't projected on, so their neighbours' counts and shares take in part of that weight.", "The empty d shell of Ca is projected on for the shares, and not for the counts.", "The d shell of Ca is wide enough to take in part of the neighbours' states, so its weight at the Fermi level can be too high."], "values": {"filled_shells": {"Ge 4s": {"electrons_per_atom": 1.7, "centre_eV": -7.44, "lower_mark_eV": -7.8, "upper_mark_eV": -6.0}, "Ge 4p": {"electrons_per_atom": 4.0, "centre_eV": -0.95, "lower_mark_eV": -2.6, "upper_mark_eV": -0.2}, "N 2p": {"electrons_per_atom": 4.9, "centre_eV": -2.02, "lower_mark_eV": -3.4, "upper_mark_eV": -0.7}}, "states_at_the_fermi_level_per_eV_per_atom": 0.36, "mean_states_per_eV_per_atom_in_ranges_from_the_fermi_level": {"−1.5 to 0 eV": 0.7, "−0.3 to 0 eV": 0.71, "0 to 0.3 eV": 0.24, "0 to 1.5 eV": 0.13}, "shares_at_the_fermi_level_percent": {"Ge 4p": 58, "Ca 3d": 23, "N 2p": 15, "Ge 4s": 1, "the rest": 4}, "states_at_the_fermi_level_per_eV_per_atom_of_its_element": {"Ca 3d": 0.21, "Ge 4s": 0.009, "Ge 4p": 1.03, "N 2p": 0.26}}, "structure": {"cell": {"a": 4.927, "c": 4.068}, "sites": [["Ca", "2e", 0, 0.5, 0.5], ["Mg", "1a", 0, 0, 0], ["Ge", "1c", 0.5, 0.5, 0], ["N", "1b", 0, 0, 0.5]], "relaxed_in": "r²SCAN", "starting_structure": "a calculated one from the Alexandria database"}, "ground_state": {"method": "r²SCAN", "program": "our DFT code", "energy_above_hull_meV_per_atom": 79, "magnetic_order": "none"}, "notes_on_the_results": {"notes": ["Within 1.5 eV of the Fermi level the density of states, per eV and atom and averaged over about 0.1 eV, is highest (0.88) at −0.25 eV. It stays above half of that from −1.83 to −0.03 eV, which reaches beyond those 1.5 eV. Within 1.5 eV of the Fermi level it is lowest (0.010) at +1.45 eV."]}, "run_times": {"this_property": ["Our DFT code, r²SCAN single point with density of states, 8 runs (5 atoms, 2,704-point k-mesh for the density of states, spin-polarised): from 8 s (441 k-points) to 25 s (1,573 k-points) on 16 vCPUs (AMD EPYC), summing to 2.3 min.", "Of these, the runs added for the analysis of the shells (methods run: r²SCAN) used 19 vCPU-minutes.", "Of these, the runs added for the analysis of the Fermi level (methods run: r²SCAN) used 18 vCPU-minutes.", "A calculation may also rest on runs that weren't added for it."]}}